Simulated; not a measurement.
{"formula": "Sr2TbRuO6", "space_group": "P2_1/c", "property": "band gap", "method": {"name": "HSE06, without phonons or spin–orbit coupling", "program": "our DFT code", "known_error": "In our one test on a magnet of a 4d or 5d metal HSE06's gap was about 2 eV wider than the measured one, and in 44 magnetic insulators of 3d metals it missed by 0.7 eV on average."}, "notes": ["Real 4f levels can lie within the gap, and absorb light below it.", "Coordinates of k are in the reciprocal axes of the conventional cell.", "The remaining notes are on the crystal's structure and ground state.", "Tb is calculated as trivalent, with its 4f electrons held in the core, so their moment and levels are left out. Its PAW file is pslibrary's, regenerated with an added f projector that was set by agreement with VASP.", "r²SCAN can choose the wrong magnetic order, or give one to a crystal that really has none."], "caution": "The crystal's structure or ground state is in some doubt; see the notes after the results.", "values": {"band_gap_eV": 2.4, "gap_type": "indirect", "valence_top_at": "zone-boundary point k = (0.5, 0.5, 0)", "conduction_bottom_at": "zone-boundary point k = (0, 0, 0.5)", "least_direct_gap_eV": 2.56, "least_direct_gap_at": "zone-boundary point k = (0, 0, 0.5)"}, "structure": {"cell": {"a": 5.777, "b": 5.828, "c": 9.99, "beta": 124.94}, "sites": [["Sr", "4e", 0.259, 0.0357, 0.7507], ["Tb", "2a", 0, 0, 0], ["Ru", "2d", 0.5, 0, 0.5], ["O", "4e", 0.1931, 0.019, 0.2677], ["O", "4e", 0.2703, 0.698, 0.0386], ["O", "4e", 0.3459, 0.23, 0.0408]], "relaxed_in": "r²SCAN", "starting_structure": "a measured one from the Crystallography Open Database"}, "ground_state": {"method": "r²SCAN", "program": "our DFT code", "energy_above_hull_meV_per_atom": 0, "band_gap_eV": 1.12, "magnetic_order_without_4f_moments": "antiferromagnetic"}, "notes_on_the_results": {"notes": ["The remaining notes are on the crystal's structure and ground state.", "Tb's filled 4f level can really lie above the anions' bands, and narrow the gap greatly. Tb₂O₃'s measured optical gap is 3.8 eV (quoted by Gillen et al., arXiv:1208.0503), while in our test HSE06 gave 5.1 with Tb's 4f shell frozen.", "The ground state leaves out spin–orbit coupling, which is strong on Ru, and can change or remove the moments, and with them the order and any gap."]}, "run_times": {"this_property": ["Our DFT code, HSE06 single point with band energies (20 atoms, 30 k-points, bands at 8 k-points, spin-polarised): 7.4 min on 16 vCPUs (AMD EPYC)."]}}